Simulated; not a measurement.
{"series": "Al(acac)(CH3)* → Al(CH3)* + acac* (acac is acetylacetonate, C5H7O2), on the clean faces of conductors", "what_changes": "the face", "about": "These values are gathered from the members' own records, and the series may have further members that aren't given here. A pair of members is compared in the methods that have both. The methods disagree on it if two put it in opposite orders, each by more than any stated margin, and it's otherwise too close to tell if one is within that margin. Signs are counted likewise. A percentage is null where the mean size is within the margin. Agreement between methods doesn't show that they're right.", "quantities": [{"quantity": "the reaction's energy, in eV", "methods_and_checks": ["Plane-wave PAW DFT. rev-vdW-DF2 made the structures and vibrations, from starts that learned potentials proposed, and r²SCAN+rVV10, optB88-vdW and RPBE are single points on those structures. optB88-vdW is close kin to rev-vdW-DF2, so their agreement shows little, and RPBE has no dispersion, so it binds large fragments too weakly. A star marks what is adsorbed. Each fragment is alone in its cell on a clean face, where a film that grows is crowded and rough. Energies are electronic, with no zero-point energy unless they say so. Against 9 binding energies of H, O and small molecules on Ru, Rh and Ir, derived from measurements, the mean absolute error was 0.33 eV (29% of the mean size) in rev-vdW-DF2, 0.49 (43%) in r²SCAN+rVV10, 0.33 (29%) in optB88-vdW and 0.29 (25%) in RPBE. In rev-vdW-DF2, all of them were too strong. RPBE's error is mostly that of NH₃ and two alkanes, which it binds too weakly or not at all. In rev-vdW-DF2, 7 differences between them of over 0.2 eV (0.61 on average) were 25% off, and 100% had the right sign. So rev-vdW-DF2 missed our pass mark (0.2 eV and 25%, with differences under 50% off and 85% right in sign). Trends between faces are barely tested. No measured case had a halogen, a precursor or a large ligand, or was on Mo or a compound. In all 26 whole reactions that were checked against tabulated enthalpies (of metal halides, carbonyls and RuO₄), all four methods put the way from the gaseous precursor to the film too far uphill, by a mean 1.6 to 1.9 eV a molecule (47% to 57% of the mean size). Their spread doesn't show this error, and how it's shared among the steps is unknown."], "members": [{"member": "Al₃Sc(111)", "rev-vdW-DF2": 0.13, "r²SCAN+rVV10": 0.09, "optB88-vdW": 0.2, "RPBE": -0.18}, {"member": "Co(0001)", "rev-vdW-DF2": 0.8, "r²SCAN+rVV10": 0.55, "optB88-vdW": 0.89, "RPBE": 0.65}, {"member": "CoAl(110)", "note": "Al(acac)(CH3)* had the program's warning on its electronic state: unconfirmed nonmagnetic state.", "rev-vdW-DF2": 0.46, "r²SCAN+rVV10": 0.32, "optB88-vdW": 0.6, "RPBE": 0.36}, {"member": "Cu(111)", "rev-vdW-DF2": 1.95, "r²SCAN+rVV10": 1.78, "optB88-vdW": 2.04, "RPBE": 2.01}, {"member": "IrAl(110)", "rev-vdW-DF2": 0.83, "r²SCAN+rVV10": 0.84, "optB88-vdW": 0.92, "RPBE": 0.57}, {"member": "Mo(110)", "rev-vdW-DF2": 0.36, "r²SCAN+rVV10": 0.46, "optB88-vdW": 0.31, "RPBE": 0.1}, {"member": "Mo(111)", "rev-vdW-DF2": 0.24, "r²SCAN+rVV10": 0.22, "optB88-vdW": 0.28, "RPBE": 0.21}, {"member": "Mo(321)", "rev-vdW-DF2": -0.25, "r²SCAN+rVV10": -0.3, "optB88-vdW": -0.08, "RPBE": -0.11}, {"member": "Ni(111)", "rev-vdW-DF2": 0.92, "r²SCAN+rVV10": 0.82, "optB88-vdW": 1.02, "RPBE": 0.83}, {"member": "NiAl(100)", "rev-vdW-DF2": 0.06, "r²SCAN+rVV10": 0.24, "optB88-vdW": 0.1, "RPBE": -0.17}, {"member": "NiAl(110)", "rev-vdW-DF2": 0.86, "r²SCAN+rVV10": 0.86, "optB88-vdW": 0.88, "RPBE": 0.74}, {"member": "Ni₂Al₃(10-11)", "rev-vdW-DF2": 0.26, "r²SCAN+rVV10": 0.21, "optB88-vdW": 0.29, "RPBE": 0.17}, {"member": "Pt(111)", "rev-vdW-DF2": 1.23, "r²SCAN+rVV10": 1.21, "optB88-vdW": 1.37, "RPBE": 1.55}, {"member": "Rh(100)", "rev-vdW-DF2": 0.59, "r²SCAN+rVV10": 0.62, "optB88-vdW": 0.67, "RPBE": 0.39}, {"member": "Rh(111)", "rev-vdW-DF2": 1.02, "r²SCAN+rVV10": 1.11, "optB88-vdW": 1.08, "RPBE": 0.87}, {"member": "Rh(211)", "rev-vdW-DF2": 0.47, "r²SCAN+rVV10": 0.56, "optB88-vdW": 0.43, "RPBE": 0.09}, {"member": "RhAl(110)", "rev-vdW-DF2": 0.87, "r²SCAN+rVV10": 0.91, "optB88-vdW": 0.94, "RPBE": 0.6}, {"member": "Ru(0001)", "rev-vdW-DF2": 0.87, "r²SCAN+rVV10": 0.94, "optB88-vdW": 0.96, "RPBE": 0.75}, {"member": "Ru(10-11)", "rev-vdW-DF2": 0.26, "r²SCAN+rVV10": 0.22, "optB88-vdW": 0.47, "RPBE": 0.36}, {"member": "Ru(10-15)", "rev-vdW-DF2": 0.11, "r²SCAN+rVV10": 0.2, "optB88-vdW": 0.08, "RPBE": -0.47}, {"member": "RuAl(100)", "rev-vdW-DF2": 1.98, "r²SCAN+rVV10": 2.43, "optB88-vdW": 2.04, "RPBE": 1.73}, {"member": "RuAl(110)", "rev-vdW-DF2": 0.56, "r²SCAN+rVV10": 0.62, "optB88-vdW": 0.57, "RPBE": 0.28}, {"member": "η₂-CuAl(001)", "rev-vdW-DF2": 1.27, "r²SCAN+rVV10": 1.49, "optB88-vdW": 1.28, "RPBE": 0.67}, {"member": "θ-CuAl₂(001)", "note": "acac* moves an atom of the slab by 0.8 Å, so it doesn't simply lie on the face as that was cut.", "rev-vdW-DF2": 0.58, "r²SCAN+rVV10": 0.56, "optB88-vdW": 0.62, "RPBE": 0.49}, {"member": "θ-CuAl₂(101)", "rev-vdW-DF2": 0.8, "r²SCAN+rVV10": 0.76, "optB88-vdW": 0.94, "RPBE": 0.19}]}, {"quantity": "the barrier, as the rise from the reactants to the highest of them, the top and the products, in eV"}]}